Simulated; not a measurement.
{"formula": "TiCuAuZn", "space_group": "F-43m", "property": "plasma frequency and Fermi velocity", "method": {"name": "r²SCAN", "program": "The DFT code and BoltzTraP2 26.3.1", "known_error": "In our tests on 28 metals, its plasma frequencies missed the measured ones by 13% in the median and were mostly too high, most of all in the magnets Fe and FeSn, at 1.7 and 2.6 times the measured."}, "notes": ["BoltzTraP2 interpolated the bands from 120 irreducible k-points. The sums over the Fermi surface are at 300 K, without spin–orbit coupling. The plasma frequency is Drude's, unscreened. All electrons are taken to have one mean free path λ, which isn't calculated. Correlations that make electrons heavier are left out."], "structure": {"cell": {"a": 6.175}, "sites": [["Ti", "4a", 0, 0, 0], ["Cu", "4c", 0.25, 0.25, 0.25], ["Au", "4d", 0.75, 0.75, 0.75], ["Zn", "4b", 0.5, 0.5, 0.5]], "relaxed_in": "r²SCAN", "starting_structure": "a calculated one from the Alexandria database"}, "values": {"plasma_frequency_eV": 3.78, "rms_fermi_velocity_1e5_m_per_s": 4.3, "resistivity_times_mean_free_path_1e-16_ohm_m2": 15.6}, "ground_state": {"method": "r²SCAN", "program": "dft", "energy_above_hull_meV_per_atom": 28, "magnetic_order": "none"}, "notes_on_the_results": {"notes": ["On their own k-mesh, these sums have 0.43 states per eV and atom at the Fermi level."]}, "run_times": {"this_property": ["r²SCAN single point with band energies, 3 runs (4 atoms, 9×9×9 k-mesh): from 7 s (bands at 56 k-points) to 17 s (bands at 320 k-points) on 4 vCPUs (AMD EPYC), summing to 35 s.", "BoltzTraP2, band interpolation and Boltzmann transport, 2 runs (4 atoms, 3 bands): 6 s (120 irreducible k-points) and 7 s (56 irreducible k-points) on 4 vCPUs (AMD EPYC).", "Together these used 3.2 vCPU-minutes."]}}